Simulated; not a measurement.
{"formula": "Sr2Hf3S8", "space_group": "C2/m", "property": "Raman spectrum", "method": {"name": "harmonic modes at Γ, from force constants by displacements in r²SCAN+rVV10, and Born charges and Raman tensors by perturbation theory in r²SCAN, with Placzek's formula for a powder's areas at 532 nm and 300 K, off resonance", "program": "The DFT code, with our own scripts for the modes, their symmetries and their areas", "known_error": "In our tests on 40 insulators, half of 110 measured Raman lines were met within 1.4%, and nine in ten within 7%; the line of largest area was the one that is measured strongest in 8 of 10 crystals (whose spectra we took from memory), and no efficiency was set against a measured one."}, "notes": ["Strongest means of largest area. Widths aren't calculated, and a narrow line may stand taller.", "Only a few kinds of bond are examined in naming a mode's motion, so it may also stretch others.", "The values leave out spin–orbit coupling.", "The remaining notes are on the crystal's structure and ground state.", "The gap in r²SCAN+rVV10 is typically 20 to 30% too narrow, by our tests."], "caution": "Some of these results are doubtful; see the notes after them.", "structure": {"cell": {"a": 14.247, "b": 7.526, "c": 6.453, "beta": 108.59}, "sites": [["Sr", "4i", 0.2624, 0, 0.8335], ["Hf", "2a", 0, 0, 0], ["Hf", "4h", 0, 0.2627, 0.5], ["S", "4i", 0.1033, 0, 0.402], ["S", "4i", 0.3878, 0, 0.5468], ["S", "8j", 0.1049, 0.2332, 0.8981]], "relaxed_in": "r²SCAN+rVV10", "starting_structure": "a calculated one from the Alexandria database"}, "values": {"lines_allowed_by_symmetry": 18, "strongest_line_cm-1": 80, "strongest_line_percent_of_area": 15, "strongest_line_efficiency_1e-9_per_cm_per_sr": 320, "total_efficiency_1e-9_per_cm_per_sr": 2100, "lines": [{"frequency_cm-1": 61, "symmetry": "Bg", "area_percent_of_strongest": 44, "kinetic_energy_and_motion": "Hf 86%"}, {"frequency_cm-1": 80, "symmetry": "Bg", "area_percent_of_strongest": 100, "kinetic_energy_and_motion": "Hf 64%, Sr 25%"}, {"frequency_cm-1": 98, "symmetry": "Ag", "area_percent_of_strongest": "<1", "kinetic_energy_and_motion": "Sr 76%, S 17%"}, {"frequency_cm-1": 111, "symmetry": "Ag", "area_percent_of_strongest": 14, "kinetic_energy_and_motion": "Sr 67%, S 27%"}, {"frequency_cm-1": 124, "symmetry": "Ag", "area_percent_of_strongest": 33, "kinetic_energy_and_motion": "S 64%, Sr 31%"}, {"frequency_cm-1": 135, "symmetry": "Bg", "area_percent_of_strongest": 5, "kinetic_energy_and_motion": "Sr 46%, Hf 33%, S 20%"}, {"frequency_cm-1": 157, "symmetry": "Ag", "area_percent_of_strongest": 91, "kinetic_energy_and_motion": "Hf 73%"}, {"frequency_cm-1": 168, "symmetry": "Bg", "area_percent_of_strongest": 2, "kinetic_energy_and_motion": "S 77%, Sr 21%"}, {"frequency_cm-1": 214, "symmetry": "Bg", "area_percent_of_strongest": 27, "kinetic_energy_and_motion": "S 99%; stretches Hf–S"}, {"frequency_cm-1": 221, "symmetry": "Ag", "area_percent_of_strongest": 40, "kinetic_energy_and_motion": "S 90%"}, {"frequency_cm-1": 242, "symmetry": "Ag", "area_percent_of_strongest": 15, "kinetic_energy_and_motion": "S 97%; stretches Hf–S"}, {"frequency_cm-1": 248, "symmetry": "Bg", "area_percent_of_strongest": 63, "kinetic_energy_and_motion": "S 94%; stretches Hf–S"}, {"frequency_cm-1": 260, "symmetry": "Bg", "area_percent_of_strongest": 14, "kinetic_energy_and_motion": "S 94%; stretches Hf–S"}, {"frequency_cm-1": 295, "symmetry": "Ag", "area_percent_of_strongest": 14, "kinetic_energy_and_motion": "S 96%; stretches Hf–S"}, {"frequency_cm-1": 311, "symmetry": "Bg", "area_percent_of_strongest": 49, "kinetic_energy_and_motion": "S 97%; stretches Hf–S"}, {"frequency_cm-1": 312, "symmetry": "Ag", "area_percent_of_strongest": 16, "kinetic_energy_and_motion": "S 97%; stretches Hf–S"}, {"frequency_cm-1": 354, "symmetry": "Ag", "area_percent_of_strongest": 54, "kinetic_energy_and_motion": "S 98%; stretches Hf–S"}, {"frequency_cm-1": 363, "symmetry": "Ag", "area_percent_of_strongest": 75, "kinetic_energy_and_motion": "S 100%; stretches Hf–S"}], "optical_modes_by_where_symmetry_allows_them": {"Raman": "10Ag + 8Bg", "infrared": "7Au + 11Bu"}, "mean_electronic_permittivity": 5.7}, "ground_state": {"method": "r²SCAN+rVV10", "program": "dft", "energy_above_hull_meV_per_atom": 33, "magnetic_order": "none"}, "notes_on_the_results": {"notes": ["The line at 157 cm⁻¹ is 91% as strong as the strongest, so a small error could make them change places.", "In the vibration at 80 cm⁻¹, with the largest move of an atom taken as 0.1 Å, the first-order changes of length include −0.04 to +0.04 Å for Hf–S (2.48 to 2.66 Å long, and changing most at 2.66) and −0.03 to +0.03 Å for Sr–S (2.92 to 2.98 Å long, and changing most at 2.92).", "For the three strongest lines, the sites with at least 15% of the kinetic energy are: Hf2 (64%) and Sr (25%) in the Bg line at 80 cm⁻¹; Hf2 (73%) in the Ag line at 157 cm⁻¹; S3 (61%) and S1 (33%) in the Ag line at 363 cm⁻¹. An element's sites are numbered in the structure's order.", "With a least direct gap of only 2.10 eV in r²SCAN+rVV10, the Raman strengths are rough, and in our test a gap of 1.2 eV gave ZnO the wrong strongest line. They grow fast as a gap narrows, so any error in the gap shows in them, and a laser of 2.33 eV that is near the real gap, or above it, gives other strengths, by resonance.", "A separate calculation of its harmonic spectrum, by frozen waves, found no imaginary mode at its own wavevectors."]}, "run_times": {"this_property": ["r²SCAN+rVV10 finite-difference Γ-point phonons with their ground state (13 atoms, 48 k-points): 94 s on 16 vCPUs (AMD EPYC).", "r²SCAN DFPT permittivity and Born charges with their ground state (13 atoms, 48 k-points, further k-points of its own for the field's response): 29 s on 16 vCPUs (AMD EPYC).", "r²SCAN DFPT Raman tensors and χ⁽²⁾ with their ground state (13 atoms, 36 k-points, 252-point k-mesh for the density and further k-points of its own for the field's response): 10 min on 16 vCPUs (Intel Xeon).", "Together these used 3.3 vCPU-hours."]}}